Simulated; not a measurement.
{"formula": "SrGaSbO", "space_group": "P6_3mc", "property": "Mössbauer parameters", "of": {"nucleus": "121Sb"}, "method": {"name": "r²SCAN", "program": "dft", "known_error": "In our tests its isomer shifts missed 16 measured ones by 0.5 mm/s on average, and its quadrupole couplings missed 83 measured ones of various elements, three of them Sb's, by 10% in the median."}, "notes": ["The parameters are for atoms at rest. Velocities are for the γ ray of 37.13 keV. The coupling is eQVzz, for the ground level's tabulated quadrupole moment Q of −543 mb (Stone, IAEA, INDC(NDS)-0833, 2021).", "The isomer shift is against InSb, from the density at the nucleus by a straight line that is fitted to the measured shifts of 16 sites. In our tests that line put InSb itself at +0.47 mm/s, and not at zero. How well it ranks similar crystals hasn't been tested.", "Spin–orbit coupling is left out, which can move the gradients at and beside Sb. In our tests it moved some heavy elements' by next to nothing, and Bi's in Bi₂Se₃ by over half.", "The remaining notes are on the crystal's structure and ground state.", "The gap in r²SCAN is typically 20 to 30% too narrow, by our tests.", "With spin–orbit coupling a gap in r²SCAN is usually too narrow, so it needn't be nearer the real one than the gap without."], "caution": "The crystal's structure or ground state is in some doubt; see the notes after the results.", "structure": {"cell": {"a": 4.216, "c": 12.336}, "sites": [["Sr", "2b", "1/3", "2/3", 0], ["Ga", "2a", 0, 0, 0.2012], ["Sb", "2b", "1/3", "2/3", 0.2857], ["O", "2a", 0, 0, 0.0501]], "relaxed_in": "r²SCAN", "starting_structure": "a guess, made by putting other elements into another crystal's structure, and relaxing or resizing it with learned potentials"}, "values": {"sites": {"Sb": {"isomer_shift_mm_per_s": 0.86, "quadrupole_coupling_mm_per_s": 5.89, "Vzz_1e21_V_per_m2": -13.4, "asymmetry": 0, "Vzz_axis": "along c"}}}, "ground_state": {"method": "r²SCAN", "program": "dft", "energy_above_hull_meV_per_atom": 7, "magnetic_order": "none"}, "notes_on_the_results": {"notes": ["By Löwdin's projections, Sb's valence shell holds 1.43 s and 3.66 p electrons, of which the p orbital along the axis of Vzz holds 1.37 electrons, and the two across it 1.14 each on average. These counts move charge from anions to cations, so they compare only between sites with like neighbours, and to about 0.03 electron. In our tests such counts followed large changes of a gradient, but not always those of about 10%. In a few test crystals an s electron was worth about −19 mm/s of shift, and a p electron +1.", "The remaining notes are on the crystal's structure and ground state.", "The crystal lies 7 meV per atom above another structure of this formula, one from our own calculations in space group R3m."]}, "run_times": {"this_property": ["r²SCAN single point with electric field gradients (8 atoms, 243 k-points): 9 s on 4 vCPUs (AMD EPYC).", "r²SCAN single point (8 atoms, 243 k-points): 18 s on 4 vCPUs (AMD EPYC).", "Together these used 1.8 vCPU-minutes."]}}